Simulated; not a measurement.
{"conductor": "Rh (fcc)", "grain_boundary": "asymmetric 35.4° boundary (1 -4 1)/(-11 -4 5) (Σ27)", "guest": "O", "series": ["One O atom in each repeat of the asymmetric 35.4° boundary (1 -4 1)/(-11 -4 5) (Σ27) of Rh (fcc)"], "method_of_the_energies": "Plane-wave PAW DFT in our DFT code, at 0 K, without vibrations or spin–orbit coupling. The periodic cell has 224 atoms, and two boundaries about 17 Å apart, which an inversion makes alike. r²SCAN relaxed its atoms (to 0.015 eV/Å, on a coarser mesh, and without the program's test for saddles) and its third vector. The energies are single points on a mesh of 22 k-points in the whole zone, in a single layer along the normal, with a Gaussian smearing of 0.15 eV extrapolated to none, and with the search for lower electronic states on. Those in PBEsol and RPBE are on r²SCAN's structures, scaled evenly to each method's own bulk volume. The plane waves fade out smoothly around 540 eV in r²SCAN, 510 eV in PBEsol and 510 eV in RPBE. The segregation energy is the cost of moving the guest to the boundary from the perfect crystal, so a negative one favours the boundary. In the perfect crystal the guest has the lowest of 3 forms that r²SCAN relaxed, in holes that a learned potential proposed or in an atom's place. That cell is fixed, and has 144 sites and 72 k-points. Any of the host's atoms that are gained or lost count at the bulk's energy. The clean boundary has the same cutoffs and k-points.", "method_of_the_resistance": "Landauer transmission at zero bias between two semi-infinite perfect crystals, from plane-wave PAW DFT in our DFT code, in r²SCAN, PBEsol and LAK (the meta-GGA of Lebeda, Aschebrock and Kümmel), all on one structure. The junction's potential comes from a slab of 313 atoms, with about 15 Å or more of each crystal, k-points that span 38 Å or more, a Gaussian smearing of 0.1 eV and no search for lower electronic states. Each crystal's potential comes from a bulk run of its own. The plane waves fade out smoothly around 540 eV in r²SCAN, 510 eV in PBEsol and 570 eV in LAK. The conductance per area, G, is averaged over the electrons' energies at 300 K, with the atoms at rest, and is summed over 50 inequivalent k-points in r²SCAN, on a fixed mesh of 12×8. With G₁ and G₂ the perfect crystals' ballistic conductances, the specific resistance is 1/G − (1/G₁ + 1/G₂)/2, a formula that takes the arriving electrons' directions to be randomised. 1 fΩ m² is 10⁻¹⁵ Ω m². The junction is one boundary of the periodic cell, cut midway to the next on each side, and not relaxed again. The program's second, refined self-consistent run was left out.", "structure_found_by": "The clean boundary is the lowest that r²SCAN relaxed after a search on learned potentials. The learned potential PET-MAD relaxed one O atom in each of 166 of the boundary's holes, which gave 146 unlike sites that lie within 4 Å of its plane and beside a disturbed atom. This series takes that potential's three lowest, and others spread evenly over its ranks. This one was number 104 from the lowest, and r²SCAN relaxed it, with no annealing. The guests repeat with the cell.", "tests": "For three lone O and C atoms at such boundaries in Ru and Cu, finer meshes at the boundary changed the segregation energy by at most 0.025 eV (2.5%). A finer sum over k-points, with 15 Å of each crystal in place of 11, changed the added resistance by at most 3% of itself. Thicker grains weren't tested with a guest. Without one, grains about 1.7 times as thick changed the resistance by 7% in MoSi2, by 4% in Cu and by under 2% in seven other conductors. On 15 ordered grain boundaries in 11 conductors, 25 Å of each crystal in the slab changed the resistance by at most 0.5%. As a second code, SIESTA with TBtrans repeated 21 of our smaller general boundaries and faults in PBEsol, on the same structures and by the same formula. Of those, 9 had guests, and all were drawn at random. Our DFT code's whole resistance differed from SIESTA's by a median 0.9%, and by at most 19%.", "lab_check": "We found no usable measurement of what a known amount of an impurity adds to a boundary's resistance. On elemental metals' clean boundaries this method missed its lab check, as in earlier studies, since real polycrystals resisted up to several times as much. These energies haven't been compared with measurements.", "geometry": {"chosen": "At random, from the boundaries with unlike planes on the two sides that fit a small periodic cell, are turned by over 15° and lie over 10° from a symmetric one, leaving out those near Σ3 to Σ11. It stands for a general boundary, but isn't a draw from a real film's.", "lower grain": {"plane": "(1 -4 1)", "along_x": "[1 0 -1]"}, "upper grain": {"plane": "(-11 -4 5)", "along_x": "[1 -4 -1]"}, "disorientation_deg": 35.4, "that_smallest_equivalent_rotation's_axis_from_the_boundary's_normal_deg": 18, "sigma": 27, "largest_strain_of_either_grain_in_the_plane_percent": 0.0, "r²SCAN_lattice_constants_A": [3.801, 3.801, 3.801]}, "guests_per_nm2": 1.09, "segregation_energy_eV": {"r²SCAN": -0.63, "PBEsol": -0.67, "RPBE": -0.59}, "resistance": {"r²SCAN": {"specific_resistance_fOhm_m2": 0.497, "conductance_per_fOhm_m2": 1.085, "perfect_crystal's_ballistic_conductance_per_fOhm_m2": {"lower grain": 2.36, "upper grain": 2.35}, "percent_of_channels_reflected": {"lower grain": 54.1, "upper grain": 53.7}, "percent_that_must_reflect_for_want_of_a_channel_at_the_same_wavevector_of_this_cell": {"lower grain": 5.0, "upper grain": 4.0}, "change_in_the_resistance_on_every_other_k_point_percent": 0.0}, "PBEsol": {"specific_resistance_fOhm_m2": 0.505, "conductance_per_fOhm_m2": 1.071, "perfect_crystal's_ballistic_conductance_per_fOhm_m2": {"lower grain": 2.35, "upper grain": 2.33}, "percent_of_channels_reflected": {"lower grain": 54.3, "upper grain": 54.0}, "percent_that_must_reflect_for_want_of_a_channel_at_the_same_wavevector_of_this_cell": {"lower grain": 5.0, "upper grain": 4.0}, "change_in_the_resistance_on_every_other_k_point_percent": 0.0}, "LAK": {"specific_resistance_fOhm_m2": 0.485, "conductance_per_fOhm_m2": 1.105, "perfect_crystal's_ballistic_conductance_per_fOhm_m2": {"lower grain": 2.39, "upper grain": 2.37}, "percent_of_channels_reflected": {"lower grain": 53.8, "upper grain": 53.3}, "percent_that_must_reflect_for_want_of_a_channel_at_the_same_wavevector_of_this_cell": {"lower grain": 6.0, "upper grain": 5.0}, "change_in_the_resistance_on_every_other_k_point_percent": -0.1}}, "its_range_across_methods_as_percent_of_their_mean": 4.2, "resistivity_that_one_such_boundary_across_a_line_every_10_nm_would_add_uOhm_cm": {"r²SCAN": 4.97, "PBEsol": 5.05, "LAK": 4.85}, "the_clean_boundary": {"r²SCAN_energy_J_m2": 1.65, "specific_resistance_fOhm_m2": {"r²SCAN": 0.445, "PBEsol": 0.456, "LAK": 0.432}}, "added_resistance": {"fOhm_m2": {"r²SCAN": 0.052, "PBEsol": 0.05, "LAK": 0.052}, "as_percent_of_the_clean": {"r²SCAN": 11.6, "PBEsol": 10.9, "LAK": 12.1}, "agreement": "Every method has the resistance rise.", "fOhm_m2_on_every_other_k_point": {"r²SCAN": 0.049, "PBEsol": 0.048, "LAK": 0.05}}, "the_boundary": {"about": "In r²SCAN, against the perfect crystal with as many atoms. An atom is disturbed if its dozen or so nearest neighbours lie, as a root mean square, over 0.27 Å from their places on either side. Those counts, the distances and the holes are of the host's atoms alone. A guest's neighbours reach to 1.25 times its shortest bond to another element, allowing for the atoms' sizes.", "guests": [{"height_over_the_boundary's_plane_A": -2.6, "neighbours_A": [["Rh", 1.97], ["Rh", 1.99], ["Rh", 2.03], ["Rh", 2.08]], "Voronoi_volume_A3": 11.2, "Bader_charge_e": -0.87}], "the_guest_in_the_bulk": {"sort": "an added atom", "neighbours_A": [["Rh", 1.91], ["Rh", 1.91], ["Rh", 1.91], ["Rh", 1.91]], "Voronoi_volume_A3": 10.2, "Bader_charge_e": -0.87}, "farthest_that_a_host_atom_moved_A": 1.32, "with_the_guests": {"repeat's_area_A2": 91.9, "excess_volume_A3_per_A2": 0.43, "disturbed_atoms_per_nm2": 42.4, "thickness_of_their_layer_A": 7.7, "change_in_pairs_within_3.24_A_per_nm2": {"Rh–Rh": -28.3}, "shortest_distances_A": {"Rh–Rh": {"here": 2.45, "in_the_bulk": 2.69}}, "roomiest_hole's_distance_to_its_atoms_A": {"here": 2.17, "in_the_bulk": 1.9}}, "clean": {"repeat's_area_A2": 91.9, "excess_volume_A3_per_A2": 0.34, "disturbed_atoms_per_nm2": 39.2, "thickness_of_their_layer_A": 6.5, "change_in_pairs_within_3.24_A_per_nm2": {"Rh–Rh": -22.8}, "shortest_distances_A": {"Rh–Rh": {"here": 2.44, "in_the_bulk": 2.69}}, "roomiest_hole's_distance_to_its_atoms_A": {"here": 2.11, "in_the_bulk": 1.9}}}, "structure": {"repeat_in_the_plane_A": [[8.0623, 0.0, 0.0], [2.6874, 11.4019, 0.0]], "lower_crystal": {"fills_the_heights_below_A": -0.224, "vectors_A": [[-2.6874, 0.0, 0.0], [0.0, -11.4019, 0.0], [1.3437, -4.4341, 0.4479]], "atoms_A": [["Rh", 1.344, 5.701, 0.0]]}, "atoms_between_A": [["Rh", 4.026, 5.695, -0.019], ["Rh", 1.344, 5.701, 0.0], ["Rh", 6.724, 5.707, 0.019], ["Rh", 5.363, 1.275, 0.454], ["Rh", 2.674, 1.275, 0.468], ["Rh", 8.054, 1.272, 0.477], ["Rh", 6.728, 8.227, 0.854], ["Rh", 4.038, 8.22, 0.863], ["Rh", 9.424, 8.238, 0.883], ["Rh", 8.085, 3.804, 1.355], ["Rh", 5.353, 3.811, 1.374], ["Rh", 2.676, 3.808, 1.377], ["Rh", 6.729, 10.763, 1.773], ["Rh", 9.392, 10.771, 1.774], ["Rh", 4.034, 10.766, 1.776], ["Rh", 5.369, 6.34, 2.237], ["Rh", 2.673, 6.336, 2.238], ["Rh", 8.06, 6.33, 2.249], ["Rh", 6.665, 1.85, 2.665], ["Rh", 1.369, 1.908, 2.723], ["Rh", 4.006, 1.898, 2.724], ["Rh", 5.38, 8.859, 3.084], ["Rh", 8.055, 8.842, 3.087], ["Rh", 2.683, 8.857, 3.097], ["Rh", 6.724, 4.498, 3.58], ["Rh", 3.981, 4.434, 3.62], ["Rh", 1.391, 4.424, 3.637], ["Rh", 2.672, 11.369, 4.008], ["Rh", 2.72, 0.006, 4.011], ["Rh", 8.044, 11.385, 4.034], ["O", 6.299, 2.756, 4.44], ["Rh", 6.752, 7.007, 4.469], ["Rh", 3.978, 6.985, 4.474], ["Rh", 9.432, 6.953, 4.54], ["Rh", 8.157, 2.487, 5.038], ["Rh", 2.812, 2.553, 5.096], ["Rh", 4.045, 9.496, 5.273], ["Rh", 9.324, 9.448, 5.278], ["Rh", 6.699, 9.509, 5.367], ["Rh", 5.38, 5.173, 5.677], ["Rh", 8.124, 5.104, 5.834], ["Rh", 2.689, 5.113, 6.004], ["Rh", 1.4, 0.607, 6.157], ["Rh", 5.281, 2.687, 6.248], ["Rh", 6.768, 0.482, 6.276], ["Rh", 4.009, 0.535, 6.373], ["Rh", 5.318, 7.657, 6.596], ["Rh", 8.015, 7.592, 6.731], ["Rh", 2.61, 9.77, 7.301], ["Rh", 1.04, 2.95, 7.385], ["Rh", 8.053, 10.039, 7.604], ["Rh", 6.744, 4.269, 7.74], ["Rh", 5.478, 10.05, 7.772], ["Rh", 2.352, 7.263, 7.842], ["Rh", 4.483, 5.691, 7.946], ["Rh", 6.791, 1.778, 8.474], ["Rh", 0.956, 0.348, 8.558], ["Rh", 4.484, 3.167, 8.612], ["Rh", 2.307, 4.704, 8.767], ["Rh", 8.144, 6.205, 8.899], ["Rh", 5.908, 7.681, 9.087], ["Rh", 4.494, 0.606, 9.246], ["Rh", 3.673, 9.102, 9.409], ["Rh", 9.523, 10.689, 9.518], ["Rh", 2.351, 2.188, 9.695], ["Rh", 8.171, 3.67, 9.827], ["Rh", 5.921, 5.153, 10.035], ["Rh", 3.655, 6.637, 10.195], ["Rh", 9.477, 8.091, 10.252], ["Rh", 7.26, 9.576, 10.333], ["Rh", 5.042, 11.06, 10.594], ["Rh", 8.119, 1.187, 10.786], ["Rh", 5.859, 2.592, 10.854], ["Rh", 3.665, 4.1, 11.054], ["Rh", 1.429, 5.57, 11.163], ["Rh", 7.261, 7.055, 11.296], ["Rh", 5.056, 8.53, 11.526], ["Rh", 2.778, 10.015, 11.683], ["Rh", 5.882, 0.095, 11.8], ["Rh", 3.675, 1.55, 11.92], ["Rh", 1.43, 3.045, 12.088], ["Rh", 7.247, 4.512, 12.228], ["Rh", 5.018, 5.997, 12.395], ["Rh", 2.76, 7.478, 12.542], ["Rh", 8.578, 8.952, 12.641], ["Rh", 6.363, 10.436, 12.816], ["Rh", 1.43, 0.517, 12.979], ["Rh", 7.231, 2.003, 13.132], ["Rh", 5.002, 3.462, 13.269], ["Rh", 2.77, 4.947, 13.432], ["Rh", 8.59, 6.413, 13.559], ["Rh", 6.371, 7.894, 13.73], ["Rh", 4.124, 9.376, 13.881], ["Rh", 9.93, 10.857, 14.016], ["Rh", 5.009, 0.931, 14.182], ["Rh", 2.776, 2.406, 14.319], ["Rh", 8.596, 3.88, 14.466], ["Rh", 6.357, 5.362, 14.623], ["Rh", 4.11, 6.851, 14.765], ["Rh", 9.923, 8.322, 14.909], ["Rh", 7.706, 9.797, 15.073], ["Rh", 5.465, 11.27, 15.206], ["Rh", 0.53, 1.35, 15.361], ["Rh", 6.352, 2.836, 15.525], ["Rh", 4.114, 4.313, 15.664], ["Rh", 1.871, 5.789, 15.807], ["Rh", 7.701, 7.265, 15.968], ["Rh", 5.46, 8.739, 16.113], ["Rh", 3.211, 10.223, 16.251], ["Rh", 6.354, 0.304, 16.421], ["Rh", 4.114, 1.776, 16.565], ["Rh", 1.874, 3.251, 16.701], ["Rh", 7.702, 4.729, 16.862], ["Rh", 5.459, 6.209, 17.008]], "upper_crystal": {"fills_the_heights_above_A": 17.082, "vectors_A": [[8.0623, 0.0, 0.0], [2.6874, 11.4019, 0.0], [-2.2395, 1.478, 0.1493]], "atoms_A": [["Rh", 5.459, 6.209, 17.008]]}}, "run_times": ["relaxations of the guest in the boundary's holes, on the learned potential PET-MAD (224 atoms): 872 s on 32 vCPUs (AMD EPYC).", "r²SCAN relaxation of the boundary with its guest, in our DFT code (224 atoms): 617 s on 32 vCPUs (Intel Xeon).", "r²SCAN single points of the grains' perfect crystals, in our DFT code (1 atoms): 13 s on 16 vCPUs (AMD EPYC 9755).", "r²SCAN relaxation of the clean boundary, in our DFT code (222 atoms): 232 s on 32 vCPUs (Intel Xeon).", "relaxations of the guest in the perfect crystal's holes, on the learned potential PET-MAD (145 atoms): 76 s on 32 vCPUs (AMD EPYC).", "r²SCAN relaxation of the guest in the perfect crystal, in our DFT code, 3 runs (144 to 145 atoms): 12 to 27 s each on one H200.", "r²SCAN single point of the perfect supercell, in our DFT code, 2 runs (144 atoms): 12 to 71 s each on one H200.", "r²SCAN single point of the guest in the perfect crystal, in our DFT code (145 atoms): 108 s on one H200.", "PBEsol relaxation of the bulk, in our DFT code (1 atoms): 6 s on 16 vCPUs (AMD EPYC).", "PBEsol single point of the guest in the perfect crystal, in our DFT code (145 atoms): 65 s on one H200.", "PBEsol single point of the perfect supercell, in our DFT code (144 atoms): 40 s on one H200.", "RPBE relaxation of the bulk, in our DFT code (1 atoms): 6 s on 16 vCPUs (AMD EPYC).", "RPBE single point of the guest in the perfect crystal, in our DFT code (145 atoms): 72 s on one H200.", "RPBE single point of the perfect supercell, in our DFT code (144 atoms): 49 s on one H200.", "r²SCAN single point of the bicrystal with its guests, in our DFT code (224 atoms): 125 s on one H100.", "r²SCAN single points of the grains' perfect crystals, in our DFT code (1 atoms): 19 s on one H100.", "PBEsol single point of the bicrystal with its guests, in our DFT code (224 atoms): 62 s on one H100.", "PBEsol single points of the grains' perfect crystals, in our DFT code (1 atoms): 16 s on one H100.", "RPBE single point of the bicrystal with its guests, in our DFT code (224 atoms): 54 s on one H100.", "RPBE single points of the grains' perfect crystals, in our DFT code (1 atoms): 16 s on one H100.", "r²SCAN single point of the bicrystal, in our DFT code (222 atoms): 110 s on one H100.", "PBEsol single point of the bicrystal, in our DFT code (222 atoms): 60 s on one H100.", "RPBE single point of the bicrystal, in our DFT code (222 atoms): 52 s on one H100.", "r²SCAN transmission in our DFT code, 2 runs (312 to 313 atoms): 294 to 308 s each on one H100.", "PBEsol transmission in our DFT code, 2 runs (312 to 313 atoms): 257 to 294 s each on one H100.", "LAK transmission in our DFT code, 2 runs (312 to 313 atoms): 312 to 326 s each on one H100.", "r²SCAN relaxation of the boundary with its guests taken out again, in our DFT code (222 atoms): 36 s on one H100."]}